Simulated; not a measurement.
{"formula": "AgCu2MgO2(SeO4)2", "space_group": "P1", "property": "magnetic ground state among collinear orders", "method": {"name": "r²SCAN+U (U = 3 eV on Cu)", "program": "dft", "known_error": "It can choose the wrong order, or give one to a crystal that really has none, and on three antiferromagnets of divalent Cu in our tests, r²SCAN with a U made the strongest coupling 1.3 to 1.9 times the measured one. Its competing phases and elements may have used any of our builds. Put on one zero, their energies agreed within 0.13 meV per atom in nine of ten, but about one magnetic run in fifty ended in another state."}, "notes": ["The moments are spins alone, and a site's is that within a sphere whose radius is about 0.4 of its atom's shortest bond.", "A label such as Cu1 counts that element's sites, in the structure's order.", "In our tests on ten oxides and oxychlorides of divalent Cu, the gap in r²SCAN with a U missed measured ones by 0.4 eV on average, and was from 1.0 too narrow to 0.4 too wide.", "Where Cu is beyond divalent, the gap and the moments can be false: r²SCAN with a U gave both to LaCuO₃, whose films are paramagnetic metals (Wang et al., arXiv:2504.07369, 2025)."], "caution": "Some of these results are doubtful; see the notes after them.", "structure": {"cell": {"a": 5.744, "b": 5.968, "c": 7.284, "alpha": 102.06, "beta": 100.27, "gamma": 113.8}, "sites": [["Ag", "1a", 0, 0, 0], ["Cu", "1a", 0.0959, 0.1478, 0.5771], ["Cu", "1a", 0.5911, 0.6411, 0.5585], ["Mg", "1a", 0.0276, 0.5491, 0.3956], ["Se", "1a", 0.5081, 0.9477, 0.2476], ["Se", "1a", 0.6784, 0.3314, 0.8655], ["O", "1a", 0.2717, 0.4948, 0.5984], ["O", "1a", 0.3151, 0.0867, 0.2745], ["O", "1a", 0.3523, 0.1795, 0.8181], ["O", "1a", 0.4012, 0.7169, 0.3595], ["O", "1a", 0.4967, 0.8208, 0.0268], ["O", "1a", 0.7757, 0.5696, 0.7605], ["O", "1a", 0.7908, 0.1321, 0.7761], ["O", "1a", 0.816, 0.1713, 0.3772], ["O", "1a", 0.8263, 0.4738, 0.1005], ["O", "1a", 0.904, 0.789, 0.5033]], "relaxed_in": "r²SCAN+U (U = 3 eV on Cu)", "starting_structure": "a calculated one from the Materials Project"}, "values": {"magnetic_order": "antiferromagnetic", "kind_of_order_is_decided_in_this_method": false, "net_moment_μB_per_formula_unit": 0.0, "site_moments_μB": {"Cu1": [0.68, -0.68], "O10": [0.06, -0.06], "O1": [0.11, -0.11], "O8": [0.04, -0.04], "O3": [0.04, -0.04]}, "list_of_orders": [{"order": "the ground state's order (spins opposed in all of the Cu1–Cu1 pairs at 5.74 Å, all at 5.97 Å and all at 7.28 Å)", "energy_meV_per_magnetic_atom": -0.6}, {"order": "spins opposed in all of the Cu1–Cu1 pairs at 5.74 Å, all at 5.97 Å and none at 7.28 Å", "energy_meV_per_magnetic_atom": -0.5}, {"order": "spins opposed in none of the Cu1–Cu1 pairs at 5.74 Å, none at 5.97 Å and all at 7.28 Å", "energy_meV_per_magnetic_atom": -0.2}, {"order": "parallel spins", "energy_meV_per_magnetic_atom": 0}]}, "ground_state": {"method": "r²SCAN+U", "program": "dft", "energy_above_hull_meV_per_atom": 121}, "notes_on_the_results": {"notes": ["By their coarse meshes of k-points, the list's energies can be several meV off.", "The crystal's relaxation began in space group Cm with 16 atoms in the primitive cell, and didn't keep that symmetry.", "The magnetic order is undecided, since the lowest states are too close to rank with confidence. One of them has a net moment of 1.0 μB per formula unit, and the values are for another. Spins are opposed in all of the Cu1–Cu1 pairs at 5.74 Å and in all at 5.97 Å. The spins form alternating (1 −1 1) layers, 4.0 Å apart.", "This is the lowest state found from 26 collinear starts. The list's distances and energies, per magnetic atom, are from rougher runs with fewer k-points, on one structure close to the final one. With the two compared states relaxed and with the full k-points, this state lies 0.6 meV per magnetic atom below parallel spins. The list leaves out further states. The atoms that count as magnetic here are half of the Cu.", "The electrons with a U may settle in several states, and this is the lowest that a search found in this cell."]}}